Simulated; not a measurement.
{"formula": "Au4SiSb", "space_group": "P-1", "property": "orbital make-up of the electronic states", "method": {"name": "r²SCAN, with Löwdin's projections of the states", "program": "our DFT code", "known_error": "In our tests on 61 crystals, our DFT code and VASP agreed within 0.05 eV on a centre and 1 point on a share nine times in ten, but another choice of orbitals often changes a share by 10 to 60% of itself, and typically moves a centre by 0.1 eV, or by 0.3 for an early metal's d and 0.7 for a metal's p."}, "notes": ["Our DFT code projects the states on free atoms' orbitals, made orthogonal by Löwdin's method, and our own script averages over energy, so counts and shares are approximate.", "A shell's centre is the mean energy of the middle 80% of its filled states, over all its element's atoms, and its marks are the means around their 10% and 90% points. Its count includes its share of the bonds, so a formally empty shell has one too.", "Energies are from the Fermi level, and states are counted down to −12 eV, or −17 for Si 3p, Sb 5s and Sb 5p. A shell may have gaps between its marks, so its centre is a mean and needn't be a level. Weight in a distant band can pull a mark far out, and the centre too.", "Densities of states are of both spins, and are converged to about 5%, except beside narrow peaks and in dips. Those at the Fermi level are averaged over about 0.1 eV, so beside a steep edge they take in its tail.", "The rest of the states lies in shells that aren't named, such as most elements' outer s, or in no orbital, as between the atoms. Most metals' empty p shells aren't projected on, so their neighbours' counts and shares take in part of that weight.", "These states are calculated without spin–orbit coupling, which would split Au 5d and Sb 5p."], "caution": "The crystal's structure or ground state is in some doubt; see the notes after the results.", "values": {"filled_shells": {"Au 5d": {"electrons_per_atom": 9.7, "centre_eV": -4.85, "lower_mark_eV": -6.7, "upper_mark_eV": -3.2}, "Si 3p": {"electrons_per_atom": 3.1, "centre_eV": -4.52, "lower_mark_eV": -7.6, "upper_mark_eV": -0.8}, "Sb 5s": {"electrons_per_atom": 1.9, "centre_eV": -9.14, "lower_mark_eV": -11.1, "upper_mark_eV": -3.0}, "Sb 5p": {"electrons_per_atom": 3.4, "centre_eV": -3.24, "lower_mark_eV": -6.7, "upper_mark_eV": -0.5}}, "states_at_the_fermi_level_per_eV_per_atom": 0.27, "mean_states_per_eV_per_atom_in_ranges_from_the_fermi_level": {"−1.5 to 0 eV": 0.35, "−0.3 to 0 eV": 0.29, "0 to 0.3 eV": 0.26, "0 to 1.5 eV": 0.3}, "shares_at_the_fermi_level_percent": {"Sb 5p": 35, "Au 5d": 20, "Si 3p": 18, "Sb 5s": 1, "the rest": 26}, "states_at_the_fermi_level_per_eV_per_atom_of_its_element": {"Au 5d": 0.081, "Si 3p": 0.29, "Sb 5s": 0.01, "Sb 5p": 0.58}}, "structure": {"cell": {"a": 4.73, "b": 6.907, "c": 8.096, "alpha": 99.2, "beta": 89.99, "gamma": 69.69}, "sites": [["Au", "2i", 0.0223, 0.34, 0.1], ["Au", "2i", -0.1497, 0.8913, 0.3991], ["Au", "2i", 0.3489, 0.9105, 0.8772], ["Au", "2i", 0.302, 0.4009, 0.4312], ["Si", "2i", -0.1347, 0.2537, 0.3641], ["Sb", "2i", 0.4531, 0.2803, 0.8361]], "relaxed_in": "r²SCAN", "starting_structure": "a calculated one from the Alexandria database"}, "ground_state": {"method": "r²SCAN", "program": "our DFT code", "energy_above_hull_meV_per_atom": 24, "magnetic_order": "none"}, "notes_on_the_results": {"notes": ["Within 1.5 eV of the Fermi level the density of states, per eV and atom and averaged over about 0.1 eV, is highest (0.41) at −0.80 eV. Within 1.5 eV of the Fermi level it is lowest (0.25) at +0.20 eV.", "The remaining notes are on the crystal's structure and ground state.", "The crystal's relaxation moved far from the starting structure."]}, "run_times": {"this_property": ["Our DFT code, r²SCAN single point with density of states (12 atoms, 240 k-points, 1,485-point k-mesh for the density of states): 2.6 min on 16 vCPUs (Intel Xeon)."]}}